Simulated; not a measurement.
{"formula": "Na2MnF4", "space_group": "Pbam", "property": "Bader charges", "method": {"name": "r²SCAN+U (U = 1.7 eV on Mn), with Bader's analysis of the density", "program": "our DFT code", "known_error": "In our tests on over 100 crystals, our DFT code's and VASP's mean charges of an element differed by 0.01 e in the median, and by about 0.3 e at most, in perchlorates, where our DFT code's match a calculation with all the electrons."}, "notes": ["A Bader charge is not an oxidation state: in a salt it's usually smaller, and in an alloy it also counts how the atoms share the space.", "Our own script averages the atoms' charges, and gives any maximum of the density on a bond between two like atoms of a non-metal or metalloid to those atoms.", "The remaining notes are on the crystal's structure and ground state.", "In our tests on five chlorides and bromides, the gap in r²SCAN with a U was up to 1.5 eV too narrow. We have tested no fluoride, whose gap may be several eV too narrow.", "r²SCAN+U can choose the wrong magnetic order, or give one to a crystal that really has none."], "caution": "The crystal's structure or ground state is in some doubt; see the notes after the results.", "values": {"mean_charges_e": {"Na": 0.9, "Mn": 1.63, "F": -0.86}, "mean_basin_volumes_Å3": {"Na": 8.2, "Mn": 10.0, "F": 15.4}}, "structure": {"cell": {"a": 5.616, "b": 9.65, "c": 3.26}, "sites": [["Na", "4g", 0.0675, 0.3185, 0], ["Mn", "2b", 0, 0, 0.5], ["F", "4g", 0.2381, 0.0433, 0], ["F", "4h", 0.142, 0.801, 0.5]], "relaxed_in": "r²SCAN+U (U = 1.7 eV on Mn)", "starting_structure": "a calculated one, made by putting other elements into a structure from the Materials Project or the Crystallography Open Database and relaxing it with the learned potential PET-OMat"}, "ground_state": {"method": "r²SCAN+U", "program": "our DFT code", "energy_above_hull_meV_per_atom": 0, "magnetic_order": "antiferromagnetic", "kind_of_order_is_decided_in_this_method": false}, "notes_on_the_results": {"notes": ["The remaining notes are on the crystal's structure and ground state.", "The magnetic order is undecided, since the lowest states are too close to rank with confidence.", "The gap depends on the order: in r²SCAN+U and on the same k-points, another state, with a net moment of 5.0 μB per formula unit, has a gap that is 0.27 eV narrower."]}, "run_times": {"this_property": ["Our DFT code, r²SCAN+U single point with Bader charges (14 atoms, 210 k-points, spin-polarised): 9 s on 16 vCPUs (AMD EPYC)."]}}